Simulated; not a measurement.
{"formula": "CrCl3", "space_group": "C2/m", "property": "magnetic order and moments", "units": {"net spin moment": "μB per formula unit", "spin moment of Cr": "μB"}, "notes": ["An atom's calculated moment is the spin within a sphere whose radius is about 0.4 of its shortest bond. That isn't what is measured: in an ionic crystal it leaves out part of the ion's spin, a tenth in one test. So no difference from a measured moment is worked out.", "A ground state's magnetic order is among collinear orders.", "A ground state's net spin moment is of the spins alone.", "A ground state's spin moment of Cr is of the spin within an atomic sphere.", "A hybrid's magnetic order is among a few collinear orders from r²SCAN's search.", "The starting structure is a calculated one from the Materials Project, with 8 atoms in the primitive cell.", "An early structure has it in P3₂12. This is the accepted one at room temperature, in C2/m.", "The ground states with a U are in r²SCAN+U+rVV10 (U = 1 eV on Cr) and PBE+U (U = 2.8 eV on Cr).", "Each ground state has the lowest of a few collinear magnetic orders, which needn't be the real crystal's.", "A method without structure_from relaxed the crystal itself. Its time sums all of its runs on this crystal, with any search of magnetic orders. A method with structure_from starts from that ground state, whose runs its time leaves out, and so does one with relaxed_again_from, which then relaxes the crystal by its own method. Runs on elements and free atoms, which many crystals share, are mostly left out too. Machines differ, so like runs' times can differ severalfold. K-points are counted before symmetry."], "caution": "Some of these results are doubtful; see the notes after them.", "calculated": {"the local density approximation": [{"method": "LDA", "program": "our DFT code", "qualified_as": {"net spin moment": "in its own antiferromagnetic order"}, "caution": "Some of these results are doubtful; see the notes after them.", "values": {"magnetic order": "antiferromagnetic", "net spin moment": 0.0, "spin moment of Cr": 2.47}, "vCPU_hours": 0.43, "longest_run": "Our DFT code, LDA single point with band energies (8 atoms, 252 k-points, bands at 69 k-points, spin-polarised): 18 s on 16 vCPUs (AMD EPYC)", "notes_on_the_results": {"notes": ["The order that is lowest in the list has no final run to set against this one, so the pattern of the opposed spins is in doubt."]}}], "GGAs": [{"method": "BLYP", "program": "our DFT code", "qualified_as": {"magnetic order": "undecided"}, "caution": "Some of these results are doubtful; see the notes after them.", "values": {"magnetic order": "ferromagnetic", "net spin moment": 3.0, "spin moment of Cr": 2.69}, "vCPU_hours": 1.6, "longest_run": "Our DFT code, BLYP relaxation (32 atoms, 48 k-points, spin-polarised, 6 steps): 2.7 min on 16 vCPUs (Intel Xeon)", "notes_on_the_results": {"notes": ["Its relaxation moved far from the starting structure, so its bonding may differ from the real crystal's."]}}, {"method": "PBE", "program": "VASP 6.6.1", "qualified_as": {"magnetic order": "undecided"}, "values": {"magnetic order": "ferromagnetic", "net spin moment": 3.0, "spin moment of Cr": 2.66}}, {"method": "PBE", "program": "our DFT code", "qualified_as": {"magnetic order": "undecided"}, "values": {"magnetic order": "ferromagnetic", "net spin moment": 3.0, "spin moment of Cr": 2.66}, "vCPU_hours": 1.0, "longest_run": "Our DFT code, PBE relaxation (16 atoms, 32 k-points, spin-polarised, 10 steps): 52 s on 16 vCPUs (Intel Xeon)"}, {"method": "PBEsol", "program": "our DFT code", "qualified_as": {"magnetic order": "undecided"}, "values": {"magnetic order": "ferromagnetic", "net spin moment": 3.0, "spin moment of Cr": 2.61}, "vCPU_hours": 0.36, "longest_run": "Our DFT code, PBEsol relaxation (8 atoms, 48 k-points, spin-polarised, 9 steps): 16 s on 4 vCPUs (AMD EPYC)"}, {"method": "PBEsol", "program": "VASP 6.6.1", "qualified_as": {"magnetic order": "undecided"}, "values": {"magnetic order": "ferromagnetic", "net spin moment": 3.0, "spin moment of Cr": 2.61}}, {"method": "revPBE", "program": "our DFT code", "qualified_as": {"magnetic order": "undecided"}, "caution": "Some of these results are doubtful; see the notes after them.", "values": {"magnetic order": "ferromagnetic", "net spin moment": 3.0, "spin moment of Cr": 2.71}, "vCPU_hours": 0.56, "longest_run": "Our DFT code, revPBE relaxation (8 atoms, 48 k-points, spin-polarised, 12 steps): 18 s on 4 vCPUs (AMD EPYC)", "notes_on_the_results": {"notes": ["Its relaxation moved far from the starting structure, so its bonding may differ from the real crystal's."]}}, {"method": "RPBE", "program": "our DFT code", "qualified_as": {"magnetic order": "undecided"}, "caution": "Some of these results are doubtful; see the notes after them.", "values": {"magnetic order": "ferromagnetic", "net spin moment": 3.0, "spin moment of Cr": 2.72}, "vCPU_hours": 0.64, "longest_run": "Our DFT code, RPBE single point with band energies (8 atoms, 192 k-points, bands at 44 k-points, spin-polarised): 32 s on 16 vCPUs (Intel Xeon)"}], "GGAs with dispersion forces": [{"method": "BEEF-vdW", "program": "VASP 6.6.1", "qualified_as": {"magnetic order": "undecided"}, "values": {"magnetic order": "ferromagnetic", "net spin moment": 3.0, "spin moment of Cr": 2.75}}, {"method": "optB86b-vdW", "program": "VASP 6.6.1", "qualified_as": {"magnetic order": "undecided"}, "values": {"magnetic order": "ferromagnetic", "net spin moment": 3.0, "spin moment of Cr": 2.66}}, {"method": "optB88-vdW", "program": "VASP 6.6.1", "qualified_as": {"magnetic order": "undecided"}, "values": {"magnetic order": "ferromagnetic", "net spin moment": 3.0, "spin moment of Cr": 2.67}}, {"method": "PBE+D3", "program": "our DFT code", "qualified_as": {"magnetic order": "undecided"}, "caution": "Some of these results are doubtful; see the notes after them.", "values": {"magnetic order": "ferromagnetic", "net spin moment": 3.0, "spin moment of Cr": 2.64}, "vCPU_hours": 0.68, "longest_run": "Our DFT code, PBE+D3 relaxation (16 atoms, 120 k-points, spin-polarised, 2 steps): 26 s on 16 vCPUs (AMD EPYC)"}, {"method": "rev-vdW-DF2", "program": "VASP 6.6.1", "qualified_as": {"magnetic order": "undecided"}, "values": {"magnetic order": "ferromagnetic", "net spin moment": 3.0, "spin moment of Cr": 2.66}}, {"method": "revPBE+D3", "program": "our DFT code", "qualified_as": {"magnetic order": "undecided", "net spin moment": "in its own antiferromagnetic order"}, "caution": "Some of these results are doubtful; see the notes after them.", "values": {"magnetic order": "antiferromagnetic", "net spin moment": 0.0, "spin moment of Cr": 2.63}, "vCPU_hours": 0.8, "longest_run": "Our DFT code, revPBE+D3 single point with band energies (16 atoms, 120 k-points, bands at 33 k-points, spin-polarised): 52 s on 16 vCPUs (Intel Xeon)", "notes_on_the_results": {"notes": ["The order that is lowest in the list has no final run to set against this one, so the pattern of the opposed spins is in doubt."]}}, {"method": "rVV10", "program": "VASP 6.6.1", "qualified_as": {"net spin moment": "in its own antiferromagnetic order"}, "caution": "Some of these results are doubtful; see the notes after them.", "values": {"magnetic order": "antiferromagnetic", "net spin moment": 0.0, "spin moment of Cr": 2.58}, "notes_on_the_results": {"notes": ["The order that is lowest in the list has no final run to set against this one, so the pattern of the opposed spins is in doubt."]}}, {"method": "vdW-DF-cx", "program": "VASP 6.6.1", "qualified_as": {"magnetic order": "undecided"}, "values": {"magnetic order": "ferromagnetic", "net spin moment": 3.0, "spin moment of Cr": 2.66}}, {"method": "vdW-DF2", "program": "VASP 6.6.1", "qualified_as": {"magnetic order": "undecided"}, "values": {"magnetic order": "ferromagnetic", "net spin moment": 3.0, "spin moment of Cr": 2.69}}, {"method": "vdW-DF3-opt2", "program": "VASP 6.6.1", "qualified_as": {"magnetic order": "undecided"}, "values": {"magnetic order": "ferromagnetic", "net spin moment": 3.0, "spin moment of Cr": 2.65}}], "meta-GGAs": [{"method": "LAK", "program": "VASP 6.6.1", "qualified_as": {"magnetic order": "undecided"}, "values": {"magnetic order": "ferromagnetic", "net spin moment": 3.0, "spin moment of Cr": 2.74}}, {"method": "MS2", "program": "VASP 6.6.1", "qualified_as": {"magnetic order": "undecided"}, "values": {"magnetic order": "ferromagnetic", "net spin moment": 3.0, "spin moment of Cr": 2.64}}, {"method": "revTPSS", "program": "VASP 6.6.1", "qualified_as": {"magnetic order": "undecided"}, "caution": "Some of these results are doubtful; see the notes after them.", "values": {"magnetic order": "ferromagnetic", "net spin moment": 3.0, "spin moment of Cr": 2.66}}, {"method": "r²SCAN", "program": "our DFT code", "qualified_as": {"magnetic order": "undecided"}, "values": {"magnetic order": "ferromagnetic", "net spin moment": 3.0, "spin moment of Cr": 2.71}, "vCPU_hours": 0.58, "longest_run": "Our DFT code, r²SCAN single point with band energies (8 atoms, 216 k-points, bands at 51 k-points, spin-polarised): 21 s on 16 vCPUs (Intel Xeon)"}, {"method": "r²SCAN", "program": "VASP 6.6.1", "qualified_as": {"magnetic order": "undecided"}, "values": {"magnetic order": "ferromagnetic", "net spin moment": 3.0, "spin moment of Cr": 2.71}}, {"method": "r²SCAN", "program": "ABINIT 10.8.3", "qualified_as": {"magnetic order": "undecided"}, "values": {"magnetic order": "ferromagnetic", "net spin moment": 3.0, "spin moment of Cr": 2.72}}, {"method": "r²SCAN+D3", "program": "our DFT code", "qualified_as": {"magnetic order": "undecided"}, "caution": "Some of these results are doubtful; see the notes after them.", "values": {"magnetic order": "ferromagnetic", "net spin moment": 3.0, "spin moment of Cr": 2.7}, "vCPU_hours": 0.8, "longest_run": "Our DFT code, r²SCAN+D3 single point with band energies (8 atoms, 240 k-points, bands at 114 k-points, spin-polarised): 32 s on 16 vCPUs (AMD EPYC)"}, {"method": "r²SCAN+D4", "program": "our DFT code", "qualified_as": {"magnetic order": "undecided"}, "values": {"magnetic order": "ferromagnetic", "net spin moment": 3.0, "spin moment of Cr": 2.7}, "vCPU_hours": 0.68, "longest_run": "Our DFT code, r²SCAN+D4 single point with band energies (8 atoms, 240 k-points, bands at 114 k-points, spin-polarised): 23 s on 16 vCPUs (AMD EPYC)"}, {"method": "r²SCAN+rVV10", "program": "our DFT code", "qualified_as": {"magnetic order": "undecided"}, "values": {"magnetic order": "ferromagnetic", "net spin moment": 3.0, "spin moment of Cr": 2.7}, "vCPU_hours": 0.79, "longest_run": "Our DFT code, r²SCAN+rVV10 single point with band energies (8 atoms, 240 k-points, bands at 15 k-points, spin-polarised): 21 s on 16 vCPUs (Intel Xeon)"}, {"method": "r²SCAN-L", "program": "VASP 6.6.1", "qualified_as": {"magnetic order": "undecided"}, "values": {"magnetic order": "ferromagnetic", "net spin moment": 3.0, "spin moment of Cr": 2.65}}, {"method": "SCAN", "program": "VASP 6.6.1", "qualified_as": {"magnetic order": "undecided"}, "values": {"magnetic order": "ferromagnetic", "net spin moment": 3.0, "spin moment of Cr": 2.66}}], "functionals with a Hubbard U": [{"method": "PBE+U", "program": "our DFT code", "qualified_as": {"magnetic order": "undecided"}, "values": {"magnetic order": "ferromagnetic", "net spin moment": 3.0, "spin moment of Cr": 2.82}, "vCPU_hours": 0.67, "longest_run": "Our DFT code, PBE+U relaxation (8 atoms, 180 k-points, spin-polarised, 2 steps): 29 s on 16 vCPUs (Intel Xeon)"}, {"method": "r²SCAN+U+rVV10", "program": "our DFT code", "qualified_as": {"magnetic order": "undecided"}, "values": {"magnetic order": "ferromagnetic", "net spin moment": 3.0, "spin moment of Cr": 2.74}, "vCPU_hours": 0.82, "longest_run": "Our DFT code, r²SCAN+U+rVV10 single point (32 atoms, 10 k-points, spin-polarised, light settings): 24 s on 16 vCPUs (Intel Xeon)"}, {"method": "PBEsol with its own U and V", "program": "our DFT code", "structure_from": "r²SCAN+U+rVV10", "calculation": "linear response for U and V", "magnetic_order_of_its_ground_state": "ferromagnetic, undecided", "values": {"spin moment of Cr": 2.89}, "vCPU_hours": 1.2, "longest_run": "Our DFT code, PBEsol+U+V self-consistent Hubbard parameters by DFPT with ground states and bands (8 atoms, 2×2×2 k-mesh, 12-point q-mesh, spin-polarised): 4.4 min on 16 vCPUs (AMD EPYC)"}, {"method": "r²SCAN with its own U and V", "program": "our DFT code", "structure_from": "r²SCAN+U+rVV10", "calculation": "linear response for U and V in r²SCAN", "magnetic_order_of_its_ground_state": "ferromagnetic, undecided", "values": {"spin moment of Cr": 2.86}, "vCPU_hours": 1.7, "longest_run": "Our DFT code, r²SCAN+U+V self-consistent Hubbard parameters by finite-difference linear response in the cell and a supercell, with ground states and bands (64 atoms, 1 k-point, spin-polarised): 3.2 min on 32 vCPUs (AMD EPYC)"}], "hybrid functionals": [{"method": "B3LYP", "program": "our DFT code", "qualified_as": {"magnetic order": "undecided"}, "caution": "Some of these results are doubtful; see the notes after them.", "values": {"magnetic order": "ferromagnetic", "net spin moment": 3.0, "spin moment of Cr": 2.77}, "vCPU_hours": 8.2, "longest_run": "Our DFT code, B3LYP relaxation (16 atoms, 15 k-points, spin-polarised, 20 steps): 12 min on 16 vCPUs (Intel Xeon)", "notes_on_the_results": {"notes": ["Its relaxation moved far from the starting structure, so its bonding may differ from the real crystal's."]}}, {"method": "HSE06", "program": "our DFT code", "qualified_as": {"magnetic order": "undecided"}, "values": {"magnetic order": "ferromagnetic", "net spin moment": 3.0, "spin moment of Cr": 2.77}, "vCPU_hours": 4.6, "longest_run": "Our DFT code, HSE06 single point (16 atoms, 15 k-points, spin-polarised): 6.5 min on 16 vCPUs (Intel Xeon)"}, {"method": "HSE06+D3", "program": "our DFT code", "qualified_as": {"magnetic order": "undecided"}, "caution": "Some of these results are doubtful; see the notes after them.", "values": {"magnetic order": "ferromagnetic", "net spin moment": 3.0, "spin moment of Cr": 2.74}, "vCPU_hours": 3.4, "longest_run": "Our DFT code, HSE06+D3 single point (8 atoms, 30 k-points, spin-polarised): 3.0 min on 16 vCPUs (Intel Xeon)"}, {"method": "HSEsol", "program": "our DFT code", "qualified_as": {"magnetic order": "undecided"}, "values": {"magnetic order": "ferromagnetic", "net spin moment": 3.0, "spin moment of Cr": 2.73}, "vCPU_hours": 10, "longest_run": "Our DFT code, HSEsol relaxation (16 atoms, 15 k-points, spin-polarised, 8 steps): 13 min on 16 vCPUs (AMD EPYC)"}, {"method": "PBE0", "program": "our DFT code", "qualified_as": {"magnetic order": "undecided"}, "values": {"magnetic order": "ferromagnetic", "net spin moment": 3.0, "spin moment of Cr": 2.76}, "vCPU_hours": 4.0, "longest_run": "Our DFT code, PBE0 relaxation (16 atoms, 15 k-points, spin-polarised, 10 steps): 5.4 min on 16 vCPUs (AMD EPYC)"}, {"method": "r²SCAN0", "program": "our DFT code", "qualified_as": {"magnetic order": "undecided"}, "values": {"magnetic order": "ferromagnetic", "net spin moment": 3.0, "spin moment of Cr": 2.77}, "vCPU_hours": 3.0, "longest_run": "Our DFT code, r²SCAN0 single point (16 atoms, 15 k-points, spin-polarised): 4.0 min on 16 vCPUs (Intel Xeon)"}, {"method": "r²SCANh", "program": "our DFT code", "qualified_as": {"magnetic order": "undecided"}, "values": {"magnetic order": "ferromagnetic", "net spin moment": 3.0, "spin moment of Cr": 2.74}, "vCPU_hours": 3.1, "longest_run": "Our DFT code, r²SCANh single point (16 atoms, 15 k-points, spin-polarised): 2.6 min on 16 vCPUs (AMD EPYC)"}]}, "without_a_value": [{"methods": ["AM05 in VASP"], "why": "It gave no result. The electrons did not reach self-consistency."}, {"methods": ["OFR2 in VASP"], "why": "Our set-up doesn't run it."}], "notes_on_the_results": {"notes_on_several_methods": [{"methods": ["BLYP", "revPBE", "RPBE", "revTPSS", "B3LYP"], "note": "Its layers, chains or molecules are all but unbound in this functional, so its volume probably depends on where the relaxation stopped."}, {"methods": ["PBE+D3", "revPBE+D3", "r²SCAN+D3", "HSE06+D3"], "note": "D3's coefficients change steeply with this crystal's size, which may have given it a false cell, energy, modulus or magnetic order."}]}}